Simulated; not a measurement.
{"formula": "Mn2Fe", "space_group": "C2/c", "property": "relaxed structure and formation energy", "method": {"name": "r²SCAN", "program": "dft", "known_error": "On magnetic metals in our tests, it missed measured formation enthalpies by 0.08 eV per atom and volumes by 2% on average. Its competing phases and elements may have used one too. Put on one zero, their energies agreed within 0.13 meV per atom in nine of ten, but about one magnetic run in fifty ended in another state."}, "notes": ["A learned potential took the relaxation's first steps, and DFT finished it. No distortion of lower symmetry was looked for, except any that an order of spins or orbitals brings, so the crystal may be unstable against one.", "The hull is built from a list of measured and predicted phases of these elements, in the same method. Most of those were relaxed by a learned potential and then loosely by DFT, which in a few left the potential's cell as it was.", "In our tests the cohesive energies of 22 transition metals missed by 0.4 eV per atom on average, and a compound carries its elements' errors in proportion.", "The states at the Fermi level are averaged over about 0.1 eV.", "The formation energy is relative to antiferromagnetic δ-Mn (lower in r²SCAN than its usual form) and ferromagnetic bcc Fe.", "r²SCAN puts the magnetic metals Cr, Fe and Co too low in energy beside many of their compounds, so one that has been made can seem unstable, most of all where that element is among its competing phases. In our tests, the formation energies of CoSb, Co₂P, Zr₂Co, HfCo₂, FeGe, FeSi and Cr₃Si lay about 0.1 to 0.2 eV per atom above measured ones, but those of Pt's alloys with Cr or Fe (CrPt₃, FePt, FePt₃ and Fe₃Pt) lay about as far below.", "r²SCAN can give a metal moments that are too large, or that the real one lacks, and can choose the wrong order.", "r²SCAN's large moments on Mn made several metals' volumes over 5% too large in our tests."], "caution": "Some of these results are doubtful; see the notes after them.", "values": {"formation_energy_eV_per_atom": 0.133, "energy_above_hull_meV_per_atom": 133, "cohesive_energy_eV_per_atom": 3.57, "band_gap_eV": 0.0, "states_at_fermi_level_per_eV_per_atom": 0.61, "unenhanced_sommerfeld_coefficient_mJ_per_K2_per_mol_of_atoms": 1.43, "density_g_per_cm3": 7.09, "volume_Å3_per_atom": 12.94, "magnetic_order": "antiferromagnetic", "kind_of_order_is_decided_in_this_method": true, "net_moment_μB_per_formula_unit": 0.0, "dimensions_of_bonding": 3, "is_polar": false, "nearest_neighbours_Å": {"Mn–Mn": 2.58, "Mn–Fe": 2.59}, "neighbours": {"Mn": "7 Mn at 2.58 to 2.67 Å and 5 Fe at 2.59 to 2.67 Å [anticuboctahedron]", "Fe": "10 Mn at 2.59 to 2.67 Å and 2 Fe at 2.61 Å [anticuboctahedron]"}, "lowest_mixture_of_other_formulas": [{"formula": "Mn", "share_of_atoms": 0.667}, {"formula": "Fe", "share_of_atoms": 0.333}], "energy_above_that_mixture_meV_per_atom": 133}, "structure": {"cell": {"a": 7.988, "b": 4.529, "c": 5.03, "beta": 121.46}, "sites": [["Mn", "8f", 0.1669, 0.0885, 0.252], ["Fe", "4e", 0, 0.579, 0.25]], "relaxed_in": "r²SCAN", "before_relaxation": {"source": "a calculated one from the Alexandria database", "space_group": "C2/c", "cell": {"a": 7.437, "b": 4.293, "c": 4.665, "beta": 122.03}, "sites": [["Mn", "8f", 0.1646, 0.084, 0.2387], ["Fe", "4e", 0, 0.5803, 0.25]]}}, "notes_on_the_results": {"notes": ["Another structure of this formula, one from Alexandria in space group I4/mmm, lies 83 meV per atom below the crystal. That structure has a formation energy of 0.050 eV per atom and 13.0 Å³ per atom, and is listed with 6 atoms in its primitive cell. On its own mesh of k-points, that structure's gap is zero in r²SCAN.", "In its magnetic order, a distortion strains the crystal by up to 2.4% and shifts atoms by up to 0.05 Å, which is averaged out in the structure that is given."]}, "run_times": {"relaxation_and_ground_state": ["The learned potential PET-OMat, first guess at the structure, which DFT may not use (6 atoms): 7 s on 4 vCPUs (Intel Xeon).", "r²SCAN single point (6 atoms, 135 k-points, spin-polarised): 2.1 min on 4 vCPUs (AMD EPYC).", "r²SCAN single point, 2 runs (6 atoms, 9×9×9 k-mesh, spin-polarised, light settings): 87 s to 2.6 min each on 16 vCPUs (AMD EPYC).", "r²SCAN relaxation, 6 runs (spin-polarised): from 15 s (6 atoms, 8×8×8 k-mesh, 4 steps) to 43 s (12 atoms, 240 k-points, 10 steps) on 16 vCPUs (AMD EPYC), summing to 2.7 min.", "r²SCAN single point, 17 runs (6 atoms, spin-polarised, light settings): from 14 s to 42 s (both of those: 600 k-points) on 4 vCPUs (AMD EPYC), summing to 6.7 min.", "r²SCAN single point, 25 runs (spin-polarised): from 9 s (12 atoms, 288 k-points, light settings) to 42 s (6 atoms, 600 k-points, light settings) on 16 vCPUs (AMD EPYC), summing to 7.9 min.", "r²SCAN single point, with its SCF unconverged, 2 runs (6 atoms, 9×9×9 k-mesh, spin-polarised, light settings): 4.3 to 8.2 min each on 4 vCPUs (AMD EPYC).", "r²SCAN single point with band energies, 2 runs (12 atoms, 576 k-points, spin-polarised): 55 s (bands at 350 k-points) and 72 s (bands at 349 k-points) on 16 vCPUs (AMD EPYC).", "Together these used 5.9 vCPU-hours."]}}